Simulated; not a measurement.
{"formula": "K3SbTe3", "space_group": "P2_13", "property": "effective masses", "method": {"name": "r²SCAN+rVV10 without spin–orbit coupling or phonons, as the bare bands' conductivity masses, averaged over each edge's carriers at 300 K", "program": "The DFT code and BoltzTraP2 26.3.1"}, "notes": ["The distance to the next band is the least at one k-point, among the states within 0.1 eV of the edge.", "Spin–orbit coupling on its heavy atoms can change the masses markedly.", "Coordinates of k are in the reciprocal axes of the conventional cell.", "The remaining notes are on the crystal's structure and ground state.", "The gap in r²SCAN+rVV10 is typically 20 to 30% too narrow, by our tests.", "With spin–orbit coupling a gap in r²SCAN+rVV10 is usually too narrow, so it needn't be nearer the real one than the gap without."], "caution": "Some of these results are doubtful; see the notes after them.", "structure": {"cell": {"a": 10.304}, "sites": [["K", "4a", 0.0765, 0.0765, 0.0765], ["K", "4a", 0.3177, 0.3177, 0.3177], ["K", "4a", 0.826, 0.826, 0.826], ["Sb", "4a", 0.5319, 0.5319, 0.5319], ["Te", "12b", -0.0001, 0.2257, 0.3863]], "relaxed_in": "r²SCAN+rVV10", "starting_structure": "a measured one from the Crystallography Open Database"}, "values": {"electron_mass_mₑ": 5.2, "electron_density_of_states_mass_mₑ": 12, "effective_density_of_conduction_states_at_300_K_per_cm3": 1e+21, "conduction_bottom_at": "X", "distance_to_the_next_conduction_band_eV": 0.0, "hole_mass_mₑ": 5.6, "hole_density_of_states_mass_mₑ": 10, "effective_density_of_valence_states_at_300_K_per_cm3": 8.5e+20, "valence_top_at": "near k = (0.22, 0.22, 0.11)", "distance_to_the_next_valence_band_eV": 0.0}, "ground_state": {"method": "r²SCAN+rVV10", "program": "dft", "energy_above_hull_meV_per_atom": 0, "magnetic_order": "none"}, "notes_on_the_results": {"notes": ["The conduction band comes within 0.02 eV of its bottom at a point near k = (0.22, 0.22, 0.11) too.", "Two bands meet at the conduction bottom.", "The remaining notes are on the crystal's structure and ground state.", "The ground state's band edges weren't searched for again with spin–orbit coupling, so its gap with that may be too wide."], "on_the_method": {"known_error": "We have no test on bands as narrow as its electrons' and holes', whose masses depend strongly on the functional, and whose real carriers often hop as small polarons."}}, "run_times": {"this_property": ["r²SCAN+rVV10 single point with band energies, 7 runs (28 atoms, 3×3×3 k-mesh): from 34 s (bands at 2 k-points) to 16 min (bands at 320 k-points) on 16 vCPUs, summing to 46 min.", "BoltzTraP2, band interpolation and Boltzmann transport (28 atoms, 16 bands, 202 irreducible k-points): 5 s on 4 vCPUs (AMD EPYC).", "Together these used 12 vCPU-hours."]}}